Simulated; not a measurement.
{"formula": "ScMgAuIn", "space_group": "F-43m", "property": "Mössbauer parameters", "of": {"nucleus": "197Au"}, "method": {"name": "r²SCAN", "program": "dft", "known_error": "In our tests on ten salts, and no alloy, its splittings missed the measured ones by 0.4 mm/s on average, and by as much where they were small."}, "notes": ["The parameters are for atoms at rest. They are calculated with harder PAW data than usual. Velocities are for the γ ray of 77.3 keV.", "The line was fitted to shifts from −1.47 to +2.45 mm/s, so one outside that range may be further off.", "The values leave out spin–orbit coupling."], "values": {"sites": {"Au": {"isomer_shift_mm_per_s": null, "quadrupole_splitting_mm_per_s": 0}}}, "structure": {"cell": {"a": 6.83}, "sites": [["Sc", "4a", 0, 0, 0], ["Mg", "4b", 0.5, 0.5, 0.5], ["Au", "4c", 0.25, 0.25, 0.25], ["In", "4d", 0.75, 0.75, 0.75]], "relaxed_in": "r²SCAN", "starting_structure": "a calculated one from the Alexandria database"}, "ground_state": {"method": "r²SCAN", "program": "dft", "energy_above_hull_meV_per_atom": 46, "magnetic_order": "none"}, "notes_on_the_results": {"notes": ["At Au the isomer shift comes out as +4.24 mm/s.", "By Löwdin's projections, Au's d orbitals hold 9.67 electrons. These counts move charge from anions to cations, so they compare only between sites with like neighbours, and to about 0.03 electron.", "The isomer shift is against a source in Pt, from the density at the nucleus by a straight line that is fitted to the measured shifts of 12 sites. It misses those by nearly a fifth of their range, so the shift isn't given as a value."]}, "run_times": {"this_property": ["r²SCAN single point with electric field gradients, 2 runs (4 atoms, 800 eV cutoff): 27 s (17×17×17 k-mesh) and 75 s (23×23×23 k-mesh) on 4 vCPUs (AMD EPYC).", "r²SCAN single point (4 atoms, 14×14×14 k-mesh): 14 s on 4 vCPUs (AMD EPYC).", "Together these used 7.7 vCPU-minutes."]}}